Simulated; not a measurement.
{"material": "amorphous SiO₂/largely crystalline HfO₂ with an oxide layer of 50% Na and 50% Ti", "family": "dipole layers between amorphous silica and largely crystalline hafnia", "design": {"dopant": "Ti", "codopant": "Na", "share": 50}, "added_cations_1e14_per_cm2": {"Na": 3.63, "Ti": 3.63}, "method": "Learned potentials made this structure. NEP89 quenched the two films, and PET-MAD relaxed them, and then, with every mass set to 25 u, melted the middle of the stack at 5000 K, held it at 3200 K for 4.5 ps, cooled it to 1400 K in 9 ps and then to 100 K, and relaxed it. r²SCAN at 500 eV (PAW, Γ point, dipole correction) then relaxed it for up to 12 steps, towards 0.12 eV/Å. Atoms tagged 0 stayed where the potentials put them, and those tagged 2 moved as one body. The undoped stacks' and crystalline oxides' values were calculated beforehand in the DFT code, with the same PAW files. A threshold shift is the vacuum step of a blank, which is the same stack with a layer of HfO₂, less this stack's.", "check_against_measurements": "This method missed its check: for six elements, differences between mean shifts were 0.32 V off, where 0.25 was allowed and predicting no change gives 0.44. That supports a large change's direction, and not its size. The other quantities are unchecked. No measured shift was compared for Na. Measured with Ti alone, in other stacks: about +0.25 V for 1 nm of its oxide (Maeng et al., Applied Physics Letters 96, 082905, 2010).", "limits": "There is no silicon channel, gate metal or fixed charge, and the layer was put at the interface by hand. The potentials have no explicit long-range electrostatics. PET-MAD's energies favour large dipoles more than r²SCAN's do, so it probably exaggerates differences between layers. The slab's free faces can set its gap. The melt's height is fixed by an assumed volume for each oxide, which the added thickness mostly repeats.", "note": "This is one small glass. Its step scatters from glass to glass by 0.6 to 1.2 V, depending on the layer, so only the mean of many is a prediction. A state's shares are as the DFT code divides it among the atoms, and another division would give other shares.", "zero_of_the_shifts": "The blank only adds HfO₂ to HfO₂, which should shift nothing, yet its vacuum step lies 0.26 ± 0.05 V from that of the stack with no layer, for an unknown cause. So the zero of these shifts is unsure by about that much, and those from the blank were mostly more negative than the measured ones.", "threshold_shift_of_all_cells_V": {"mean": -0.97, "standard_error": 0.075, "cells": 127, "mean_from_the_stack_with_no_layer": -0.704}, "r2SCAN": {"vacuum_step_hafnia_less_silica_eV": -0.202, "slab_gap_eV": 2.77, "highest_filled_state_shares": {"Si": 0.0, "O": 0.95, "Hf": 0.05, "Ti": 0.0, "Na": 0.0}, "lowest_empty_state_shares": {"Si": 0.01, "O": 0.2, "Hf": 0.02, "Ti": 0.76, "Na": 0.0}, "threshold_shift_V": -1.94, "largest_force_left_eV_per_angstrom": 0.07, "dopants": {"Na": {"effective_coordination_number": 3.8, "oxygen_bond_angstrom": 2.397, "share_of_its_oxygens_on_Si": 0.69, "share_of_its_oxygens_on_Hf": 0.44}, "Ti": {"effective_coordination_number": 4.59, "oxygen_bond_angstrom": 1.887, "share_of_its_oxygens_on_Si": 0.5, "share_of_its_oxygens_on_Hf": 0.6}}, "Si_O_Si_bridges": 40, "oxygens_on_one_Si": 16, "O_O_bonds": 0}, "structure_from_the_learned_potentials": {"cell_angstrom": [10.5, 10.5, 29.0], "elements": "Si Si O O O Si O Si Si O O Si O O Si O O O O O O Si O O Si Si Si Si O O O Si O O O O Si O Si O O O O O Si O O O Si O O Si O Si O O Si O O O Si O Si O O O O O Si O Si O Hf O Hf O O O O O O O O O Hf Hf Hf Hf O O O O O O O Hf Hf Hf O O O O O Hf Hf O O O O Hf O Hf O O O Hf O Hf Hf O Hf O O Hf O O O O Hf Hf Hf O Hf O O O O O Hf O Hf O O O O Ti O O O O Na Na Na Ti Ti O O Ti O O O Na", "tags": "110100111011100001001011010000100110001000000011011111000101111100111011111111111121212121222112112221222221222212122122121212212121112121111222111111111111111111", "positions_angstrom": [[8.798, 5.716, 15.3], [5.695, 7.509, 9.772], [6.332, 1.3, 5.45], [1.159, 4.575, 15.228], [5.314, 8.679, 8.657], [4.929, 1.329, 6.303], [7.031, 3.44, 13.264], [8.604, 5.084, 10.358], [0.045, 8.237, 15.578], [9.841, 3.925, 7.177], [7.334, 5.2, 11.356], [6.528, 1.974, 12.889], [9.958, 1.912, 11.302], [1.359, 10.039, 5.696], [8.41, 9.022, 7.644], [3.289, 8.158, 5.877], [5.456, 6.79, 6.673], [9.005, 6.634, 9.992], [3.045, 9.826, 7.889], [9.927, 9.384, 7.215], [4.489, 6.559, 10.26], [8.284, 3.799, 7.638], [5.456, 1.905, 11.655], [10.016, 0.027, 13.128], [10.483, 0.13, 6.342], [9.336, 9.072, 13.167], [7.74, 1.018, 6.224], [6.879, 6.454, 7.368], [4.402, 2.863, 6.384], [0.426, 1.409, 7.212], [1.606, 3.159, 11.914], [3.821, 6.833, 6.656], [3.861, 0.31, 5.613], [3.662, 3.411, 13.61], [7.161, 5.932, 15.385], [8.003, 7.577, 7.039], [0.567, 2.962, 7.603], [3.082, 6.84, 8.134], [0.384, 3.154, 10.819], [7.867, 2.301, 7.211], [8.279, 9.181, 9.236], [9.19, 0.723, 5.47], [6.716, 6.516, 8.987], [3.444, 5.372, 6.029], [4.472, 10.071, 8.663], [1.948, 3.514, 7.029], [9.496, 2.454, 13.941], [4.252, 0.017, 10.208], [2.856, 9.693, 6.259], [9.082, 4.275, 16.034], [5.302, 5.448, 13.415], [3.266, 5.807, 9.374], [6.733, 8.017, 10.928], [4.502, 4.495, 14.468], [8.104, 3.951, 9.23], [0.556, 2.949, 9.221], [3.469, 4.04, 6.979], [1.598, 8.483, 15.993], [7.447, 10.14, 7.006], [0.477, 4.923, 17.933], [2.468, 2.405, 13.102], [3.11, 1.086, 12.385], [9.363, 1.433, 12.719], [9.955, 4.497, 11.04], [3.98, 4.497, 8.484], [5.157, 0.792, 7.837], [2.064, 5.456, 10.282], [7.789, 1.089, 12.435], [4.482, 0.536, 11.73], [7.414, 4.981, 6.943], [8.312, 8.073, 10.439], [10.46, 8.183, 13.927], [7.64, 6.837, 19.422], [6.76, 0.022, 16.147], [7.353, 1.427, 19.452], [1.67, 1.93, 14.427], [5.321, 8.758, 15.271], [5.538, 3.802, 15.589], [9.688, 9.431, 16.23], [7.681, 8.205, 17.873], [9.265, 5.509, 19.618], [7.597, 2.508, 17.68], [2.266, 9.553, 23.542], [5.744, 7.536, 19.871], [2.263, 2.869, 22.016], [2.234, 4.978, 16.84], [5.763, 8.118, 22.022], [0.188, 2.922, 15.455], [4.014, 6.714, 21.536], [4.753, 1.718, 17.5], [9.265, 9.549, 23.546], [7.513, 9.236, 21.729], [2.263, 1.493, 23.489], [9.166, 0.35, 19.266], [2.195, 2.411, 19.815], [4.016, 0.203, 23.114], [9.452, 9.19, 18.217], [9.13, 4.051, 18.173], [2.264, 6.743, 23.491], [0.514, 9.236, 21.726], [0.517, 6.715, 21.535], [3.788, 9.36, 17.661], [0.514, 3.986, 21.723], [5.764, 2.87, 22.016], [7.515, 0.202, 23.115], [2.262, 4.301, 23.543], [7.512, 6.716, 21.536], [2.725, 6.806, 17.655], [4.013, 1.465, 21.532], [7.514, 5.453, 23.115], [0.516, 1.464, 21.53], [9.264, 2.868, 22.016], [10.443, 2.352, 17.425], [5.765, 4.297, 23.545], [5.769, 2.7, 19.889], [4.013, 5.453, 23.117], [7.515, 1.464, 21.532], [5.843, 9.13, 17.406], [0.515, 5.452, 23.114], [9.264, 6.74, 23.489], [0.447, 1.497, 19.254], [4.014, 3.987, 21.728], [2.478, 5.204, 19.717], [9.264, 8.118, 22.02], [9.278, 2.782, 19.816], [4.017, 9.239, 21.725], [9.264, 1.488, 23.485], [1.112, 10.284, 18.366], [2.265, 8.119, 22.019], [3.928, 2.975, 18.898], [0.515, 0.203, 23.112], [9.142, 8.072, 19.966], [3.937, 6.558, 19.326], [6.37, 10.386, 18.876], [5.763, 9.547, 23.55], [0.36, 7.758, 18.179], [9.265, 4.299, 23.543], [4.636, 4.804, 18.264], [6.237, 1.98, 16.331], [7.341, 5.274, 18.021], [0.732, 6.262, 19.483], [5.765, 1.487, 23.483], [7.515, 3.987, 21.726], [5.761, 6.738, 23.491], [5.215, 9.958, 12.672], [5.905, 5.491, 16.872], [2.696, 3.155, 17.251], [5.336, 7.065, 17.378], [2.359, 7.912, 19.829], [8.884, 5.634, 13.669], [3.474, 7.662, 15.123], [2.767, 0.912, 16.459], [0.69, 6.301, 11.843], [2.124, 8.684, 17.92], [7.115, 5.211, 13.189], [5.934, 1.367, 14.276], [3.756, 5.494, 15.48], [6.271, 9.824, 14.303], [7.859, 9.012, 13.818], [9.79, 6.81, 15.938], [9.271, 8.515, 11.642], [5.622, 3.832, 10.146]]}, "structure_after_r2SCAN": {"cell_angstrom": [10.5, 10.5, 29.0], "elements": "Si Si O O O Si O Si Si O O Si O O Si O O O O O O Si O O Si Si Si Si O O O Si O O O O Si O Si O O O O O Si O O O Si O O Si O Si O O Si O O O Si O Si O O O O O Si O Si O Hf O Hf O O O O O O O O O Hf Hf Hf Hf O O O O O O O Hf Hf Hf O O O O O Hf Hf O O O O Hf O Hf O O O Hf O Hf Hf O Hf O O Hf O O O O Hf Hf Hf O Hf O O O O O Hf O Hf O O O O Ti O O O O Na Na Na Ti Ti O O Ti O O O Na", "tags": "110100111011100001001011010000100110001000000011011111000101111100111011111111111121212121222112112221222221222212122122121212212121112121111222111111111111111111", "positions_angstrom": [[8.684, 5.631, 15.194], [5.688, 7.505, 9.77], [6.332, 1.3, 5.45], [1.035, 4.499, 15.098], [5.314, 8.679, 8.657], [4.929, 1.329, 6.303], [6.957, 3.381, 13.146], [8.578, 5.074, 10.359], [-0.067, 8.144, 15.497], [9.841, 3.925, 7.177], [7.276, 5.202, 11.304], [6.461, 1.907, 12.811], [9.877, 1.85, 11.227], [1.359, 10.039, 5.696], [8.41, 9.022, 7.644], [3.289, 8.158, 5.877], [5.456, 6.79, 6.673], [8.993, 6.604, 9.956], [3.045, 9.826, 7.889], [9.927, 9.384, 7.215], [4.487, 6.551, 10.251], [8.284, 3.799, 7.638], [5.362, 1.848, 11.604], [9.949, -0.032, 13.074], [10.483, 0.13, 6.342], [9.287, 9.005, 13.11], [7.74, 1.018, 6.224], [6.879, 6.454, 7.368], [4.402, 2.863, 6.384], [0.426, 1.409, 7.212], [1.522, 3.089, 11.892], [3.821, 6.833, 6.656], [3.861, 0.31, 5.613], [3.56, 3.3, 13.545], [7.04, 5.826, 15.246], [8.003, 7.577, 7.039], [0.567, 2.962, 7.603], [3.082, 6.84, 8.134], [0.311, 3.105, 10.806], [7.867, 2.301, 7.211], [8.279, 9.181, 9.236], [9.19, 0.723, 5.47], [6.716, 6.516, 8.987], [3.444, 5.372, 6.029], [4.472, 10.071, 8.663], [1.948, 3.514, 7.029], [9.385, 2.384, 13.853], [4.169, -0.011, 10.182], [2.856, 9.693, 6.259], [8.956, 4.187, 15.917], [5.178, 5.342, 13.292], [3.26, 5.808, 9.375], [6.73, 8.005, 10.919], [4.394, 4.402, 14.364], [8.104, 3.951, 9.23], [0.556, 2.949, 9.221], [3.469, 4.04, 6.979], [1.482, 8.401, 15.903], [7.447, 10.14, 7.006], [0.326, 4.828, 17.79], [2.365, 2.302, 13.06], [3.009, 0.99, 12.342], [9.276, 1.357, 12.639], [9.909, 4.459, 11.047], [3.98, 4.497, 8.484], [5.157, 0.792, 7.837], [2.061, 5.454, 10.281], [7.708, 1.014, 12.331], [4.4, 0.482, 11.703], [7.414, 4.981, 6.943], [8.299, 8.042, 10.41], [10.399, 8.091, 13.851], [7.475, 6.724, 19.289], [6.635, -0.078, 16.042], [7.202, 1.332, 19.322], [1.556, 1.824, 14.372], [5.252, 8.621, 15.149], [5.432, 3.708, 15.471], [9.558, 9.342, 16.115], [7.532, 8.089, 17.734], [9.108, 5.408, 19.475], [7.444, 2.417, 17.551], [2.088, 9.43, 23.399], [5.58, 7.443, 19.723], [2.086, 2.746, 21.874], [2.094, 4.894, 16.717], [5.585, 7.995, 21.879], [0.072, 2.846, 15.368], [3.836, 6.592, 21.393], [4.581, 1.62, 17.354], [9.087, 9.427, 23.404], [7.336, 9.114, 21.587], [2.085, 1.37, 23.346], [9.006, 0.243, 19.139], [2.027, 2.296, 19.671], [3.838, 0.081, 22.971], [9.286, 9.084, 18.102], [8.976, 3.946, 18.048], [2.086, 6.621, 23.349], [0.336, 9.114, 21.584], [0.339, 6.593, 21.392], [3.658, 9.242, 17.537], [0.336, 3.864, 21.581], [5.586, 2.747, 21.874], [7.337, 0.08, 22.972], [2.084, 4.179, 23.4], [7.334, 6.594, 21.393], [2.579, 6.712, 17.534], [3.835, 1.343, 21.39], [7.337, 5.33, 22.972], [0.339, 1.342, 21.388], [9.086, 2.746, 21.873], [10.291, 2.25, 17.314], [5.588, 4.175, 23.403], [5.6, 2.59, 19.743], [3.836, 5.33, 22.974], [7.338, 1.342, 21.389], [5.708, 9.019, 17.285], [0.337, 5.33, 22.971], [9.087, 6.617, 23.346], [0.28, 1.382, 19.132], [3.837, 3.864, 21.586], [2.328, 5.081, 19.556], [9.086, 7.996, 21.878], [9.11, 2.679, 19.684], [3.839, 9.117, 21.582], [9.086, 1.366, 23.342], [0.968, 10.188, 18.247], [2.087, 7.997, 21.876], [3.76, 2.867, 18.774], [0.337, 0.081, 22.97], [8.968, 7.958, 19.825], [3.781, 6.452, 19.203], [6.23, 10.3, 18.728], [5.586, 9.424, 23.408], [0.216, 7.672, 18.063], [9.087, 4.177, 23.401], [4.498, 4.694, 18.13], [6.088, 1.869, 16.225], [7.187, 5.173, 17.885], [0.575, 6.148, 19.344], [5.587, 1.364, 23.341], [7.337, 3.864, 21.584], [5.584, 6.616, 23.349], [5.132, 9.88, 12.608], [5.742, 5.381, 16.756], [2.536, 3.068, 17.117], [5.187, 6.958, 17.244], [2.204, 7.795, 19.698], [8.8, 5.563, 13.57], [3.369, 7.586, 15.06], [2.61, 0.792, 16.351], [0.66, 6.238, 11.886], [1.979, 8.595, 17.818], [7.009, 5.164, 13.132], [5.864, 1.284, 14.18], [3.648, 5.404, 15.374], [6.202, 9.723, 14.217], [7.802, 8.921, 13.731], [9.657, 6.729, 15.849], [9.28, 8.469, 11.586], [5.558, 3.871, 10.251]]}, "run_times": ["melt and quench of 2 cells with the learned potential PET-MAD, 64 runs (162 atoms): 1,758 to 5,861 s each on 4 vCPUs (AMD EPYC, Intel Xeon).", "r²SCAN relaxation, 127 runs (162 atoms): 90 to 885 s each on 16 vCPUs (AMD EPYC, Intel Xeon).", "HSE06 single point, 4 runs (162 atoms): 445 to 780 s each on 16 vCPUs (AMD EPYC, Intel Xeon)."]}